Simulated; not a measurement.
{"formula": "La2MgNiO6", "space_group": "R-3", "property": "point defect", "of": {"defect": "Er on La's site"}, "method": {"name": "HSE06 supercell at one k-point, with the atoms held where r²SCAN left them after a search in PBEsol, and corrected for its size, with the 4f electrons of Er held in the core, as many as Er³⁺ has", "program": "VASP 6.6.1, with our DFT code for the band gap and the permittivities, and pydefect 0.10.1 for the correction", "known_error": "This sort of defect wasn't checked systematically, but donors' levels deeper than 0.1 eV were 0.3 eV from measured ones on average, and anion vacancies' 0.5 eV; any level at which the 4f shell of Er gains or loses an electron is missing, and so is any charge that needs one."}, "notes": ["Charges from +2 to −2 were calculated, in a supercell of 80 atoms whose images lie 10.8 Å apart. There, at one mean-value k-point, away from Γ, VASP relaxed 19 defect structures with PBEsol, and then, with r²SCAN, the best at each charge that the defect held. A relaxation stops, often at its first step in the second functional, once it is predicted to gain under 4 meV more in the first or 8 meV in the second, and that gain is counted. One that runs out of steps may have up to 50 meV left. The size correction (after Kumagai and Oba) uses a static permittivity of 22 to 27 by axis.", "The 4f electrons of Er are held in the core, so any band edge, level or trapping that they would bring is left out.", "In such a compound of Ni, HSE06's gap may be too wide as well as too narrow, and the levels' depths err with it.", "The remaining notes are on the crystal's structure and ground state.", "The gap in r²SCAN is typically 20 to 30% too narrow, by our tests."], "caution": "Some of these results are doubtful; see the notes after them.", "structure": {"cell": {"a": 5.474, "c": 13.174}, "sites": [["La", "6c", 0, 0, 0.2508], ["Mg", "3a", 0, 0, 0], ["Ni", "3b", 0, 0, 0.5], ["O", "18f", 0.0152, 0.4572, 0.2475]], "relaxed_in": "r²SCAN", "starting_structure": "a calculated one from the Materials Project"}, "values": {"host_band_gap_eV": 2.67, "stable_charges": [2, 0], "transition_levels": [{"charges": "+2/0", "above_valence_band_eV": 0.33, "below_conduction_band_eV": 2.35}]}, "ground_state": {"method": "r²SCAN", "program": "our DFT code", "energy_above_hull_meV_per_atom": 0, "magnetic_order": "none"}, "notes_on_the_results": {"notes": ["VASP then ran HSE06 on four of the defect's structures and on the perfect cell, with the atoms held. Those are the states that were stable in r²SCAN or might become so, and the hybrid hasn't tested any other charge. The valence-band top is the perfect cell's highest level, moved by r²SCAN's step from its k-point to the true top, and the gap of 2.7 eV is HSE06's by our DFT code.", "As the Fermi level rises through the gap, the defect's charge goes from +2 to 0. (+2/0) lies 0.33 eV above the valence-band top and 2.35 eV below the conduction-band bottom. It takes more than one electron at once (negative U), and there the charge +1 lies 0.27 eV higher. No negative state was found to be stable in the gap.", "Counting from the valence-band top, the study from r²SCAN's energies, in the same gap, has (+2/0) at 0.28 eV.", "At a charge of 0, it has 7 O at 2.32 to 2.64 Å, where La had 9 O at 2.46 to 2.74 Å (of which 2 O are now 3.12 to 3.23 Å away), and lies 0.3 Å off the site. At a charge of +2, it has 8 O at 2.24 to 2.58 Å, where La had 9 O at 2.46 to 2.74 Å (of which 2 O are now 2.93 to 3.29 Å away), and lies 0.5 Å off the site, and one O atom has moved 1.3 Å off its site, and two O have formed a bond of 1.51 Å.", "At a charge of +1, HSE06 leaves a force of 1.3 eV/Å, net of any in the perfect cell, on an atom of a localised state that misses being stable by 0.27 eV, so that state might gain up to some tenths of an eV by relaxing.", "An electron that might trap itself beside it wasn't sought. This Er has no valence electron left to give once the defect's charge is 0, so at +2 the further holes are on the host's atoms. Only the nearest neighbours are listed, so longer bonds may be left out. The host's Ni may turn high-spin beside a defect, which wasn't sought, so lower states may have been missed."]}, "run_times": {"this_property": ["Our DFT code, r²SCAN single point (10 atoms, 98 k-points): 15 s on 4 vCPUs (Intel Xeon).", "Our DFT code, HSE06 single point with band energies (10 atoms, 98 k-points, bands at 1 k-point): 42 s on 16 vCPUs (Intel Xeon).", "Our DFT code, r²SCAN single point with band energies (10 atoms, 162 k-points, bands at 4 k-points): 8 s on 4 vCPUs (Intel Xeon).", "Our DFT code, r²SCAN DFPT Γ-point phonons, permittivity and Born charges with their ground state (10 atoms, 5×5×5 k-mesh, further k-points of its own for the field's response): 14 s on 16 vCPUs (AMD EPYC).", "pydefect, finite-size charge corrections, 38 runs: 1 to 8 s each on 4 vCPUs, summing to 2.0 min.", "Its runs, timed or not, include those on the perfect crystal, and the semilocal search for the defect's structures."]}}